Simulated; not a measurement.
{"formula": "CsK(NO3)2", "space_group": "C2/c", "property": "effective masses", "method": {"name": "r²SCAN without spin–orbit coupling or phonons, as the bare bands' conductivity masses, averaged over each edge's carriers at 300 K", "program": "The DFT code and BoltzTraP2 26.3.1", "known_error": "We have no test on bands as narrow as its holes', whose masses depend strongly on the functional, and whose real carriers often hop as small polarons, while in our tests the electrons' masses of 12 semiconductors were 8% off HSE06's."}, "notes": ["A carrier's mass is the harmonic mean over directions.", "The distance to the next band is the least at one k-point, among the states within 0.1 eV of the edge.", "Coordinates of k are in the reciprocal axes of the conventional cell.", "The remaining notes are on the crystal's structure and ground state.", "The gap in r²SCAN is typically 20 to 30% too narrow, by our tests."], "values": {"electron_mass_mₑ": 2.6, "electron_masses_by_direction_mₑ": {"along [101]": 1.9, "along b": 2.4, "at 13° from [10−1]": 4.7}, "electron_density_of_states_mass_mₑ": 2.6, "effective_density_of_conduction_states_at_300_K_per_cm3": 1.1e+20, "conduction_bottom_at": "zone-boundary point k = (0, 1, 0)", "distance_to_the_next_conduction_band_eV": 0.2, "hole_mass_mₑ": 11, "hole_masses_by_direction_mₑ": {"along b": 8.0, "at 7° from [101]": 8.9, "at 6° from [10−1]": 36}, "hole_density_of_states_mass_mₑ": 10, "effective_density_of_valence_states_at_300_K_per_cm3": 8.5e+20, "valence_top_at": "zone-boundary point k = (0, 1, 0)", "distance_to_the_next_valence_band_eV": 0.0}, "structure": {"cell": {"a": 9.354, "b": 11.131, "c": 7.58, "beta": 110.44}, "sites": [["Cs", "4e", 0, 0.1373, 0.25], ["K", "4e", 0, 0.6095, 0.25], ["N", "8f", 0.2333, 0.3836, 0.2701], ["O", "8f", 0.1093, 0.3845, 0.1344], ["O", "8f", 0.1878, 0.2102, 0.6894], ["O", "8f", 0.2229, 0.0232, 0.6325]], "relaxed_in": "r²SCAN", "starting_structure": "a calculated one from the Alexandria database"}, "ground_state": {"method": "r²SCAN", "program": "dft", "energy_above_hull_meV_per_atom": 14, "magnetic_order": "none"}, "run_times": {"this_property": ["r²SCAN single point with band energies, 5 runs (20 atoms, 24 k-points): from 6 s (bands at 54 k-points) to 29 s (bands at 320 k-points) on 16 vCPUs, summing to 76 s.", "BoltzTraP2, band interpolation and Boltzmann transport (20 atoms, 8 bands, 363 irreducible k-points): 5 s on 4 vCPUs (Intel Xeon).", "Together these used 21 vCPU-minutes."]}}